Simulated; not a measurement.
{"formula": "La2YScS6", "space_group": "P2_1/c", "property": "band gap under pressure", "method": {"name": "r²SCAN, from cells of slightly less and more volume with the shape and atoms relaxed, at 0 K", "program": "dft", "known_error": "In our tests of r²SCAN on nine mostly stiff crystals without moments, the gap's dE/d ln V was on average 1.0 eV from the measured one and its dE/dP 7 meV per GPa, though a soft crystal's error per GPa can be many times that."}, "notes": ["The remaining notes are on the crystal's structure and ground state.", "The gap in r²SCAN is typically 20 to 30% too narrow, by our tests."], "caution": "Some of these results are doubtful; see the notes after them.", "values": {"gap_slope_with_pressure_meV_per_GPa": -12.5, "gap_slope_with_log_volume_eV": 0.91, "least_direct_gap_slope_with_log_volume_eV": 0.91, "hydrostatic_bulk_modulus_GPa": 72.6}, "structure": {"cell": {"a": 6.696, "b": 7.32, "c": 11.844, "beta": 123.84}, "sites": [["La", "4e", 0.2849, 0.0918, 0.7512], ["Y", "2a", 0, 0, 0], ["Sc", "2d", 0.5, 0, 0.5], ["S", "4e", 0.1272, 0.0435, 0.2576], ["S", "4e", 0.2519, 0.6831, 0.0639], ["S", "4e", 0.3914, 0.1943, 0.0655]], "relaxed_in": "r²SCAN", "starting_structure": "a calculated one from the Alexandria database"}, "ground_state": {"method": "r²SCAN", "program": "dft", "energy_above_hull_meV_per_atom": 12, "band_gap_eV": 2.34, "magnetic_order": "none"}, "notes_on_the_results": {"notes": ["With 2% less and more volume (steps of 0.02 in ln V), and the shape and atoms relaxed, the pressure changes by +1.51 and −1.40 GPa, which is a bulk modulus of 72.6 GPa. Each 1% of volume changes a by 0.45%, b by 0.16% and c by 0.39%, and the angles too.", "The r²SCAN gap changes by −20 meV when squeezed and by +16 meV when stretched, so dE/d ln V is 0.91 eV and dE/dP is −12.5 meV per GPa.", "The gap stays direct, so the least direct gap has nearly the same slope.", "A slope of under 1 eV in the volume is within the method's error, so even its sign is unsure."]}, "run_times": {"this_property": ["r²SCAN relaxation in a fixed cell, 9 runs (20 atoms, 90 k-points): from 16 s (1 step) to 29 s (4 steps) on 16 vCPUs (AMD EPYC), summing to 3.2 min.", "r²SCAN single point with band energies, 3 runs (20 atoms, 24 k-points): from 7 s (bands at 36 k-points) to 12 s (bands at 28 k-points) on 16 vCPUs (AMD EPYC), summing to 30 s.", "Together these used 59 vCPU-minutes."]}}